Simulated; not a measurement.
{"defect": "a regular Si atom, as a place where a carrier may trap itself", "place": "1.9 Å into the amorphous SiO₂ from interface 1, the upper (001) face of Si under SiO₂", "stack": "HfO₂/SiO₂ on Si(001) (model 2)", "series": ["regular sites of one stack as traps, in a stack of HfO₂/SiO₂ on Si(001) (model 2)"], "model": "The clean cell has 289 atoms and is 10.9 × 10.9 Å in the plane. It repeats 16 Å of Si, 6 Å of amorphous SiO₂, 11 Å of amorphous HfO₂ and 6 Å of amorphous SiO₂, with no vacuum. The cell is a periodic stack of 16 Å of Si(001), at its own r²SCAN lattice in the plane, and 11 Å of amorphous HfO₂, of about 9.3 g/cm³, with 6 Å of amorphous SiO₂ between them on each side. The channel's two faces have 24 Si–O and 4 Si–H bonds, and 2 Si–Si between their own atoms. The film has just enough oxygen to close every shell. The learned potentials NEP89 and PET-MAD melted the film and cooled it over about 160 ps, with restraints that kept the faces' chosen bonds, the layers and a small dipole, and kept it from crystallising. It was chosen from several such quenches for a clean gap and a weak field in the channel, in r²SCAN. r²SCAN made and undid 48 defects in it, to let it settle, and relaxed its atoms and its period. A real interface has many local structures, and this is only one model. The disorder of so small a cell leaves a built-in field of about 0.6 V/nm in the film, in HSE06, which shifts its levels with depth.", "method": "Plane-wave PAW DFT in our DFT code, with waves that fade out about a cutoff of 510 eV and end at 561, the one k-point (¼, ¼, ¼) and 0.01 eV of Gaussian smearing. The meta-GGA r²SCAN and the screened hybrid HSE06 each relaxed all the atoms, at a fixed lattice. The learned potential PET-MAD, which knows no charge, relaxed 40 starts near this site and proposed 8 forms. Rough neutral single points, and then the relaxed states' orbitals, suggested which charges could be stable with the Fermi level between about -1.6 and 2.7 eV on HSE06's scale below. No charge past ±4 was tried, nor past ±2 in a cell that differs from the clean one only by an O atom or an added H. r²SCAN relaxed the likeliest forms, and some that were built by rule, with the charge 0 or −1. In each charge that it held, it also relaxed any new form among the lowest two that another learned potential found from those forms and 32 or more distortions. That search had two rounds, whose starts and forms are counted together, repeats included. The second had more and other distortions, and handed up to twice as many forms to r²SCAN. HSE06 relaxed the lowest of them and further starts, with the charge 0 or −1. Each charge's lowest state was then solved again, in every functional, with a free spin and a search for lower electronic states. A charge counts only if it stays at the defect. Its periodic images are removed by this study's own solution of Komsa and Pasquarello's model, with a Gaussian charge and a fitted dipole between layers of calculated permittivity, lined up at the far atoms. As a check, HSE06 relaxed each state again in a cell of twice the area, without that search. A layer's band edges are calculated apart, in the same functional on a k-mesh, and lined up by the potential at its inner atoms. They are the bulk material's, and lack a thin layer's confinement, though a monolayer's are those of the lone sheet. A crystal's have r²SCAN's shift from spin–orbit coupling, which nothing else has, and a glass's lie in the tails of its bands. No energy has vibrations or temperature.", "known_errors": "Against 10 measured levels of dangling bonds at Si and SiC under SiO₂, HSE06 was 0.58 eV off on average (28% of the gap). That failed our check, as it did no better between like cases than predicting no change. On Si its +1/0 levels were on average 0.31 eV too low (28%), and its 0/−1 levels 0.13 eV too high (12%). On SiC those of a C adatom over a second-layer C, which may not be the measured centre, were 2.01 eV too high (62%). Against 46 measured levels of main-group defects in bulk crystals, placed in the middle of such stacks' channels, HSE06 gave a value for 43, and was 0.13 eV off on average (7% of the gap). That missed our marks, but beat predicting no change between like cases. Against 24 measured levels of transition metals placed likewise, HSE06 was 0.18 eV off on average (13% of the gap). That passed our check. Against 9 measured levels in insulators, which are less surely assigned, HSE06 gave a value for 7, and was 0.54 eV off on average (8% of the insulator's calculated gap), mostly too low. That missed our marks, but beat predicting no change between like cases. Against 36 measured valence offsets at insulators, HSE06 was 0.73 eV off on average (36% of their size), mostly too low. That missed our marks, but beat predicting no change between like cases. HSE06's isotropic hyperfine couplings were a median of 22% from 9 measured ones. That missed our marks, but beat predicting no change between like cases. This stack's HSE06 barrier for holes from Si into amorphous SiO₂, as a mean over its interfaces, is 0.63 eV (14%) under the median of 4 laboratories' measurements. This stack's HSE06 barrier for holes from amorphous HfO₂ into amorphous SiO₂, as a mean over its interfaces, is 0.32 eV (32%) under the median of 2 laboratories' measurements. This stack's HSE06 barrier for electrons from the valence edge of Si into amorphous SiO₂, as a mean over its interfaces, is 0.60 eV (14%) under the median of 2 laboratories' measurements. A 4×4 k-mesh moved r²SCAN's formation energies of seven defects by up to 0.03 eV (about 1%) in a stack on Si that is 12 Å wide, and a Si vacancy's by 0.18 eV (about 5%) in one of 11 Å. The search for forms had one round unless the method says two, and it can miss a lower one, above all in a glass. After one round, a harder search put some charge over 0.1 eV lower in r²SCAN in 18 of 70 random defects, by 0.55 eV on average (19% of those formation energies) and up to 1.3. After two, a third round did so in 8 of 50 others, by 0.47 eV on average (23% of those formation energies) and up to 1.0. A state with fewer than two unpaired electrons had our DFT code's light search for lower electronic states, and its standard one lowered none of 180 such states. In 139 defects, VASP's r²SCAN levels on the same structures differed by 0.02 eV on average (0.8% of the first layer's HSE06 gap).", "notes": ["The clean stack has this site as it stands, so the formation energies are only those of charging or reshaping it.", "None of the other charges that were tried gave HSE06 a deep level in that range. This cell can't show a shallow level.", "The defect may have further levels in its own layer's wider gap, since a charge whose orbital lies in the bands of Si can't be kept on it here."], "conventions": "Edges, levels and orbitals count from each functional's own valence edge of Si, where that layer comes nearest to the defect. A formation energy has the Fermi level there. Atoms keep their numbers in the clean stack. The near atoms' places count from the defect's centre, with z across the layers. Each is at its periodic image nearest that, so a bond may cross the cell's edge. An IAO charge is an atom's charge in our DFT code's intrinsic atomic orbitals.", "the_site_in_the_clean_stack_in_HSE06": {"atoms": [{"atom": "Si196", "bonds_angstrom": ["O 1.618", "O 1.628", "O 1.639", "O 1.642"], "bond_angles_degrees": [99.4, 101.7, 105.8, 108.2, 119.6, 123.6], "iao_charge": 1.82}]}, "band_edges_eV": {"HSE06": {"Si": {"valence": 0.0, "conduction": 1.13}, "amorphous SiO₂": {"valence": -3.93, "conduction": 3.54}, "amorphous HfO₂": {"valence": -3.32, "conduction": 2.24}}, "HISS": {"Si": {"valence": 0.0, "conduction": 1.41}, "amorphous SiO₂": {"valence": -4.44, "conduction": 4.1}, "amorphous HfO₂": {"valence": -3.77, "conduction": 2.59}}, "TASK": {"Si": {"valence": 0.0, "conduction": 1.0}, "amorphous SiO₂": {"valence": -3.69, "conduction": 4.8}, "amorphous HfO₂": {"valence": -3.05, "conduction": 2.27}}, "r²SCAN": {"Si": {"valence": 0.0, "conduction": 0.76}, "amorphous SiO₂": {"valence": -3.32, "conduction": 3.04}, "amorphous HfO₂": {"valence": -2.78, "conduction": 1.67}}, "G₀W₀ from HSE06, in the bulk crystal, on HSE06's scale, with no like correction to the defect's levels": {"known_error": "G₀W₀'s edges aren't shown to be better than the hybrids'. It has no vertex terms or vibrations, its gap of Si is 1.41 eV, or 26% over the 1.12 measured at room temperature, and a start from r²SCAN made seven crystals' gaps 6 to 15% narrower.", "Si": {"valence": -0.55, "conduction": 0.86}}}, "lowest held charges as the Fermi level rises through the gap of Si": {"HSE06": ["0"], "HISS": ["0"], "TASK": ["0"], "r²SCAN": ["0"]}, "charge_states": [{"charge": "0", "formation_energy_eV": {"HSE06": 0.0, "HISS": 0.0, "r²SCAN": 0.0}, "in_HSE06": {"net_spin_moment_mu_B": 0, "atoms": [{"atom": "Si196", "bonds_angstrom": {"O101": 1.618, "O104": 1.629, "O229": 1.639, "O136": 1.642}, "bond_angles_degrees": [99.4, 101.7, 105.8, 108.1, 119.6, 123.6], "iao_charge": 1.82, "iao_charge_in_the_clean_stack": 1.82}], "largest_move_of_a_host_atom_angstrom": {"within 5 Å": 0.0, "beyond": 0.0}, "included_correction_for_periodic_images_eV": 0.0, "near_atoms_angstrom": {"Si196": [0.0, 0.0, 0.0], "O101": [-0.85, 1.02, -0.92], "O104": [0.41, -1.28, -0.92], "O229": [1.44, 0.38, 0.69], "O136": [-1.06, -0.19, 1.24], "Si270": [-1.02, -1.35, 2.34], "Si146": [2.96, -0.22, 0.54], "O253": [-0.51, -2.62, 1.5], "Si93": [0.23, -2.03, -2.37], "Si90": [-1.26, 1.43, -2.48], "O255": [2.93, -1.86, 0.6], "O105": [3.41, 0.22, -0.96], "O119": [-0.07, -1.01, 3.58], "H106": [0.61, 3.56, -1.18], "Si82": [-0.68, -0.43, -3.82], "O98": [-0.77, -3.27, -2.01], "Si95": [0.31, 3.21, -2.59]}}, "change of HSE06's formation energy in a cell of twice the area, eV": 0.0}], "charges_tried_and_not_held": {"HSE06": {"−1": "an electron lay in the stack's own empty states, wholly or in part"}, "r²SCAN": {"−1": "an electron lay in the stack's own empty states, wholly or in part"}}, "run_times": ["r²SCAN relaxation in our DFT code (289 atoms): 183 s on 16 vCPUs (AMD EPYC).", "search of the defect's forms with the learned potential PET-MAD, 2 runs (289 atoms): 195 to 244 s each on 16 vCPUs (Intel Xeon).", "r²SCAN single point with a search for lower states in our DFT code (289 atoms): 187 s on 32 vCPUs (AMD EPYC).", "r²SCAN rough single points on the proposed forms in our DFT code (289 atoms): 265 s on 16 vCPUs (AMD EPYC 9755).", "r²SCAN relaxation in our DFT code, 3 runs (289 atoms): 11 to 29 s each on one H100.", "relaxations with a learned potential, and not DFT, 2 runs (289 atoms): 7 to 13 s each on one shared H100.", "r²SCAN single point with a search for lower states in our DFT code (289 atoms): 20 s on one H100.", "HSE06 relaxation in our DFT code (289 atoms): 627 s on 32 vCPUs (AMD EPYC).", "HSE06 single point with a search for lower states in our DFT code (289 atoms): 73 s on one H200.", "HSE06 relaxation in our DFT code, 3 runs (289 to 578 atoms): 25 to 77 s each on one H100.", "HSE06 single point with a search for lower states in our DFT code (289 atoms): 76 s on one H100.", "HISS single point with a search for lower states in our DFT code (289 atoms): 96 s on one H100.", "HISS single point with a search for lower states in our DFT code (289 atoms): 122 s on one H200.", "TASK single point with a search for lower states in our DFT code (289 atoms): 21 s on one H100.", "TASK single point with a search for lower states in our DFT code (289 atoms): 224 s on 32 vCPUs (AMD EPYC).", "HSE06 relaxation in our DFT code (578 atoms): 91 s on one H200."]}